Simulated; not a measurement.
{"formula": "Ca2B6O11", "space_group": "P2_1/c", "property": "point defect", "of": {"defect": "Li on Ca's site", "site": ["Ca", "4e", 0.4157, 0.1615, 0.6406]}, "method": {"name": "DD-RSH-CAM supercell at one k-point, with the atoms held where r²SCAN left them after a search in PBEsol, and corrected for its size", "program": "VASP 6.6.1, with our DFT code for the band gap and the permittivities, and pydefect 0.10.1 for the correction", "known_error": "Four deep acceptors' levels were 0.4 to 1.2 eV deeper than measured."}, "notes": ["Only the nearest neighbours are listed, so longer bonds may be left out.", "In our tests on nine oxides of Zn, Cd or main-group metals, DD-RSH-CAM's gap was always wider than the measured one, by 0.7 eV on average. So this gap may be too wide, and levels may lie nearer one edge or both than is given.", "The remaining notes are on the crystal's structure and ground state.", "The gap in r²SCAN is typically 20 to 30% too narrow, by our tests."], "caution": "Some of these results are doubtful; see the notes after them.", "values": {"host_band_gap_eV": 9.96, "stable_charges": [0, -1], "further_charges_may_be_stable": true, "transition_levels": [{"charges": "0/-1", "above_valence_band_eV": 2.59, "below_conduction_band_eV": 7.36}]}, "structure": {"cell": {"a": 8.568, "b": 10.724, "c": 8.631, "beta": 111.31}, "sites": [["Ca", "4e", 0.0251, 0.0085, 0.2814], ["Ca", "4e", 0.4157, 0.1615, 0.6406], ["B", "4e", 0.0092, 0.2495, 0.9881], ["B", "4e", 0.196, 0.237, 0.3073], ["B", "4e", 0.24, 0.6157, 0.6212], ["B", "4e", 0.2852, 0.6554, 0.1006], ["B", "4e", 0.287, 0.0635, 0.9599], ["B", "4e", 0.4163, 0.08, 0.267], ["O", "4e", 0.0709, 0.1988, 0.1543], ["O", "4e", 0.0803, 0.6527, 0.6261], ["O", "4e", 0.1142, 0.6351, 0.0287], ["O", "4e", 0.1437, 0.195, 0.4448], ["O", "4e", 0.2199, 0.5506, 0.463], ["O", "4e", 0.2239, 0.1241, 0.8075], ["O", "4e", 0.326, 0.5352, 0.7647], ["O", "4e", 0.3458, 0.7264, 0.6376], ["O", "4e", 0.362, 0.1803, 0.3462], ["O", "4e", 0.3983, 0.5582, 0.1378], ["O", "4e", 0.3997, 0.1189, 0.0959]], "relaxed_in": "r²SCAN", "starting_structure": "a calculated one from the Materials Project"}, "ground_state": {"method": "r²SCAN", "program": "our DFT code", "energy_above_hull_meV_per_atom": 0, "magnetic_order": "none"}, "notes_on_the_results": {"notes": ["Charges from +1 to −1 were calculated, in a supercell of 76 atoms whose images lie 8.6 Å apart. There, at one mean-value k-point, away from Γ, VASP relaxed ten defect structures with PBEsol, and then, with r²SCAN, the best at each charge that the defect held. A relaxation stops, often at its first step in the second functional, once it is predicted to gain under 4 meV more in the first or 8 meV in the second, and that gain is counted. One that runs out of steps may have up to 50 meV left. The size correction (after Kumagai and Oba) uses a static permittivity of 6.6 to 7.3 by axis. Of two sites it is on the one that is lowest at a charge of −1, by 0.00 eV in PBEsol. Its other charges were started only there, and on another site its levels may differ.", "VASP then ran DD-RSH-CAM on three of the defect's structures and on the perfect cell, with the atoms held. Those are the states that were stable in r²SCAN or might become so, and the hybrid hasn't tested any other charge. The valence-band top is the perfect cell's highest level, moved by r²SCAN's step from its k-point to the true top, and the gap of 10.0 eV is DD-RSH-CAM's by our DFT code. DD-RSH-CAM's share of exact exchange falls from 100% at short range to 36% at long range, which is the inverse of the crystal's electronic permittivity, and is half way between at 0.3 Å.", "As the Fermi level rises through the gap, the defect's charge goes from 0 to −1. (0/−1) lies 2.59 eV above the valence-band top and 7.36 eV below the conduction-band bottom. No positive state was found to be stable in the gap (but no starting structure put a second hole into the first one's distortion).", "Counting from the valence-band top, the study from r²SCAN's energies, in HSE06's gap of 7.5 eV, has (0/−1) at 1.73 eV. That puts (0/−1) 5.79 eV below HSE06's conduction-band bottom. That study's energy at a charge of 0 isn't plain r²SCAN's, whose self-interaction tends to spread a carrier. The trapped hole's energy is taken from its orbital, as calculated in the same structure without that carrier.", "At a charge of −1, it has 5 O at 2.12 to 2.52 Å, where Ca had 8 O at 2.34 to 2.61 Å (of which 3 O are now 2.71 to 2.88 Å away), and lies 0.3 Å off the site. At a charge of 0, with one unpaired electron and 80% of the atoms' spin on one O, it has 6 O at 2.05 to 2.51 Å, where Ca had 8 O at 2.34 to 2.61 Å (of which 2 O are now 2.88 to 3.07 Å away), and lies 0.4 Å off the site.", "At a charge of 0, DD-RSH-CAM leaves a force of 0.9 eV/Å, net of any in the perfect cell, on an atom, so that state might gain up to some tenths of an eV by relaxing. With self-interaction taken out, the study in r²SCAN traps a hole 1.73 eV from the valence-band top, at a charge of 0. Methods can differ by half an eV or more on such a carrier, even on one structure."]}, "run_times": {"this_property": ["Our DFT code, r²SCAN DFPT permittivity and Born charges with their ground state (76 atoms, 16 k-points, further k-points of its own for the field's response): 58 s on 16 vCPUs (AMD EPYC).", "Our DFT code, RPA@r²SCAN dielectric matrix at one q-point with its ground state (76 atoms, 1 k-point, 3,082 empty bands, 100 eV screening cutoff): 6.0 min on 16 vCPUs (Intel Xeon).", "Our DFT code, DD-RSH-CAM single point (76 atoms, 8 k-points): 6.1 min on 32 vCPUs (Intel Xeon).", "Our DFT code, r²SCAN single point (76 atoms, 16 k-points): 23 s on 16 vCPUs (Intel Xeon).", "Our DFT code, HSE06 single point (76 atoms, 8 k-points): 2.4 min on 32 vCPUs (Intel Xeon).", "Our DFT code, r²SCAN single point with band energies (76 atoms, 36 k-points, bands at 4 k-points): 23 s on 16 vCPUs (Intel Xeon).", "Our DFT code, r²SCAN DFPT Γ-point phonons, permittivity and Born charges with their ground state (76 atoms, 16 k-points, further k-points of its own for the field's response): 12 min on 16 vCPUs (Intel Xeon).", "pydefect, finite-size charge corrections, 20 runs: 2 to 5 s each on 4 vCPUs, summing to 63 s.", "Its runs, timed or not, include those on the perfect crystal, and the semilocal search for the defect's structures."]}}